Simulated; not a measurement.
{"formula": "BaAu4In2Al", "space_group": "R-3m", "property": "Bader charges", "method": {"name": "r²SCAN, with Bader's analysis of the density", "program": "our DFT code", "known_error": "In our tests on over 100 crystals, our DFT code's and VASP's mean charges of an element differed by 0.01 e in the median, and by about 0.3 e at most, in perchlorates, where our DFT code's match a calculation with all the electrons."}, "notes": ["Sites are numbered by element in the order of the structure's list, and are given only where an element's atoms differ by 0.05 e or more.", "A Bader charge is not an oxidation state: in a salt it's usually smaller, and in an alloy it also counts how the atoms share the space.", "Our own script averages the atoms' charges, and gives any maximum of the density on a bond between two like atoms of a non-metal or metalloid to those atoms.", "Electrons between the atoms, as in an electride, count as an atom's unless the density has a maximum there.", "The values leave out spin–orbit coupling."], "structure": {"cell": {"a": 4.65, "c": 29.615}, "sites": [["Ba", "3a", 0, 0, 0], ["Au", "6c", 0, 0, 0.146], ["Au", "6c", 0, 0, 0.4089], ["In", "6c", 0, 0, 0.2441], ["Al", "3b", 0, 0, 0.5]], "relaxed_in": "r²SCAN", "starting_structure": "a calculated one from the Alexandria database"}, "values": {"mean_charges_e": {"Ba": 1.33, "Au": -1.06, "In": 0.56, "Al": 1.78}, "charges_of_unlike_sites_e": {"Au1": -0.96, "Au2": -1.16}, "mean_basin_volumes_Å3": {"Ba": 28.2, "Au": 26.7, "In": 21.1, "Al": 7.6}}, "ground_state": {"method": "r²SCAN", "program": "our DFT code", "energy_above_hull_meV_per_atom": 115, "magnetic_order": "none"}, "run_times": {"this_property": ["Our DFT code, r²SCAN single point with Bader charges (8 atoms, 578 k-points): 80 s on 4 vCPUs (Intel Xeon)."]}}